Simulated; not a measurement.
{"material": "In(101) on MoN(10−10) (δ-MoN structure)", "family": "metal films on conducting carbides and nitrides", "design": {"metal": "In(101)", "substrate": "MoN(10-10)"}, "interface": "In(101) on MoN(10−10) (δ-MoN structure)", "metal_structure": "body-centred tetragonal", "model": "A clean film on a clean face, at 0 K. It is strained to a common cell with at least six of its atoms to a layer, and never to a smaller one or a multiple of that, even where the two lattices match, so it usually meets the face at many different sites. The work of adhesion is the work to part them, or twice the metal's surface energy if that is less. The contact angle follows from it by the Young–Dupré equation.", "method": "r²SCAN+rVV10 with PAW at 450 eV, in the DFT code. The learned potential PET-MAD searched for the face's reconstruction and the film's placing, and DFT relaxed the lowest that it found, with the ceramic's lower half held and the film's outer layers rigid. There is no dipole correction. Each material's crystal and surface energy, and an insulator's band edges, were calculated once beforehand, and aren't among this design's timed runs.", "check_against_measurements": {"summary": "The work of adhesion was compared with published wetting, mostly read at second hand (Samsonov 1980, Xiao 1996, Nicholas 1998, Frage 2002, and others). Nearly all is of liquid drops, whose works were divided by 0.78, the median ratio of the liquids' measured tensions to the calculated surface energies. Only six pairs on these crystals were scored, too few for a verdict. Changes between Ag, Cu, Co and Ni on TiN were 0.89 J/m² off, against 1.68 for predicting none. The one change of substrate was 2.7 J/m² off, against a single doubtful angle for Co on ZrN, so the least change is supported only for a change of metal. On TiN and TiC, Ag, Cu, Co and Sn came out 0.5 to 1.2 J/m² too high. Pairs that reacted in the laboratory or were disputed were left out, though some are allowed here, such as Co on TiC. The angle was not scored, and the height is unchecked. Those six are all on the rock salt structure. Two that were found later, Cu on Mo₂C and Ag on Ti₂SnC, were missed by 0.1 and 0.2 J/m². The second was calculated to wet fully, so its value is just twice silver's surface energy. The other structures are unchecked, as are films of Sb, Bi and compounds.", "properties": {"work of adhesion": {"bar": "missed, with an error in a change of 1.30 J/m² where at most 0.45 was allowed, on 4 independent changes where 8 were needed", "least_change_taken_as_resolved": "1.5 J/m²"}}}, "work_of_adhesion_J_per_m2": 1.03, "work_to_part_J_per_m2": 1.17, "work_to_part_before_sides_relax_J_per_m2": 1.39, "work_to_part_by_PET_MAD_J_per_m2": 0.66, "given_back_as_sides_relax_J_per_m2": {"film": 0.14, "ceramic": 0.09}, "contact_angle_degrees": 0, "metal_surface_energy_J_per_m2": 0.52, "ceramic_surface_energy_mean_of_both_faces_J_per_m2": 2.47, "first_layer_above_highest_ceramic_atom_angstrom": 2.12, "first_layer_to_nearest_ceramic_atom": {"In–N": {"least_angstrom": 2.25, "mean_angstrom": 2.52, "film_atoms": 10, "film_atoms_near_the_least": 8, "near_means_within_angstrom": 0.35}, "In–Mo": {"least_angstrom": 3.21, "mean_angstrom": 3.39, "film_atoms": 10, "film_atoms_near_the_least": 9, "near_means_within_angstrom": 0.35}}, "in_the_top_angstrom_of_a_cell_of_the_bare_face": "3 N and 4 Mo", "area_angstrom2": 96.7, "film_principal_strains": [0.0314, -0.0134], "angle_as_laid_between_film_shortest_in_plane_bond_and_face_shortest_repeat_degrees": 59.5, "k_mesh": [5, 2, 1], "crystals": ["MoN is indexed in P63mc, with a = 5.723 Å, c = 5.630 Å, as DFT relaxed it. It started from the Crystallography Open Database's entry 1532798, which PET-MAD relaxed first."], "structure_relaxed_by_PET_MAD": {"cell_angstrom": [[-5.723, 0.0, 0.0], [0.0, -16.89, 0.0], [0.0, 0.0, 30.253]], "elements": ["N", "N", "N", "N", "N", "N", "Mo", "Mo", "Mo", "Mo", "Mo", "Mo", "Mo", "Mo", "Mo", "Mo", "Mo", "Mo", "N", "N", "N", "N", "N", "N", "N", "N", "N", "N", "N", "N", "Mo", "Mo", "Mo", "Mo", "Mo", "Mo", "Mo", "Mo", "Mo", "Mo", "Mo", "Mo", "N", "N", "N", "N", "N", "N", "N", "N", "N", "N", "N", "N", "Mo", "Mo", "Mo", "Mo", "Mo", "Mo", "Mo", "Mo", "Mo", "Mo", "Mo", "Mo", "N", "N", "N", "N", "N", "N", "N", "N", "N", "N", "N", "N", "Mo", "Mo", "Mo", "Mo", "Mo", "Mo", "Mo", "Mo", "Mo", "Mo", "Mo", "Mo", "N", "N", "N", "N", "N", "N", "In", "In", "In", "In", "In", "In", "In", "In", "In", "In", "In", "In", "In", "In", "In", "In", "In", "In", "In", "In", "In", "In", "In", "In", "In", "In", "In", "In", "In", "In", "In", "In", "In", "In", "In", "In", "In", "In", "In", "In"], "positions_angstrom": [[-4.288, -7.074, 5.59], [-4.288, -1.444, 5.59], [-4.288, -12.704, 5.59], [-1.424, -7.064, 5.5], [-1.424, -1.434, 5.5], [-1.424, -12.694, 5.5], [-2.812, -8.435, 6.243], [-2.812, -2.805, 6.243], [-2.812, -14.065, 6.243], [-0.028, -5.687, 6.238], [-0.028, -0.058, 6.238], [-0.028, -11.317, 6.238], [-0.038, -8.437, 6.262], [-0.038, -2.807, 6.262], [-0.038, -14.067, 6.262], [-2.816, -11.312, 6.24], [-2.816, -5.682, 6.24], [-2.816, -0.052, 6.24], [-1.422, -9.876, 5.604], [-1.422, -4.246, 5.604], [-1.422, -15.506, 5.604], [-4.288, -9.869, 6.772], [-4.288, -4.239, 6.772], [-4.288, -15.499, 6.772], [-0.004, -7.012, 7.83], [-0.004, -1.382, 7.83], [-0.004, -12.642, 7.83], [-2.849, -7.098, 7.829], [-2.849, -1.468, 7.829], [-2.849, -12.728, 7.829], [-4.236, -11.251, 8.526], [-4.236, -5.621, 8.526], [-4.236, -16.881, 8.526], [-1.493, -11.239, 8.553], [-1.493, -5.609, 8.553], [-1.493, -16.869, 8.553], [-4.334, -8.477, 8.55], [-4.334, -2.847, 8.55], [-4.334, -14.107, 8.55], [-1.375, -8.467, 8.59], [-1.375, -2.837, 8.59], [-1.375, -14.097, 8.59], [0.0, -9.984, 9.42], [0.0, -4.354, 9.42], [0.0, -15.614, 9.42], [-2.862, -9.806, 9.421], [-2.862, -4.176, 9.421], [-2.862, -15.436, 9.421], [-1.428, -7.071, 10.274], [-1.428, -1.445, 10.279], [-1.428, -12.703, 10.272], [-4.294, -7.006, 10.252], [-4.293, -1.372, 10.255], [-4.294, -12.631, 10.251], [-5.652, -8.447, 11.104], [-5.647, -2.813, 11.113], [-5.648, -14.073, 11.104], [-2.803, -5.644, 11.178], [-2.797, -0.009, 11.169], [-2.798, -11.275, 11.173], [-2.926, -8.43, 11.18], [-2.929, -2.794, 11.192], [-2.932, -14.063, 11.167], [-0.064, -11.326, 11.154], [-0.06, -5.693, 11.146], [-0.064, -0.063, 11.149], [-4.305, -9.906, 11.909], [-4.308, -4.258, 11.917], [-4.313, -15.528, 11.898], [-1.411, -9.823, 11.907], [-1.411, -4.175, 11.913], [-1.406, -15.438, 11.897], [-2.86, -7.037, 12.826], [-2.859, -1.376, 12.79], [-2.861, -12.674, 12.753], [-0.002, -7.04, 14.186], [-0.006, -1.4, 14.194], [-0.003, -12.67, 14.175], [-1.418, -11.255, 13.506], [-1.38, -5.621, 13.478], [-1.377, -16.872, 13.482], [-4.312, -11.267, 13.513], [-4.345, -5.634, 13.485], [-4.352, -16.884, 13.49], [-1.379, -8.444, 13.476], [-1.432, -2.816, 13.516], [-1.39, -14.06, 13.482], [-4.341, -8.453, 13.473], [-4.287, -2.821, 13.515], [-4.329, -14.069, 13.478], [-2.864, -9.809, 14.194], [-2.861, -4.272, 14.186], [-2.863, -15.489, 14.175], [-0.002, -9.874, 14.299], [0.0, -4.196, 14.319], [-0.001, -15.458, 14.302], [-5.726, -10.694, 16.427], [-8.598, -12.477, 15.994], [-5.764, -14.342, 16.396], [-8.622, -15.756, 16.419], [-5.695, -17.766, 16.494], [-8.557, -18.918, 16.157], [-5.733, -21.002, 16.562], [-8.595, -22.3, 16.295], [-5.739, -24.23, 16.442], [-8.591, -8.851, 16.308], [-8.717, -11.971, 19.031], [-5.865, -13.526, 19.396], [-8.732, -15.248, 19.451], [-5.872, -16.896, 19.448], [-8.719, -18.707, 19.254], [-5.87, -20.262, 19.49], [-8.696, -22.092, 19.402], [-5.844, -23.76, 19.444], [-8.706, -25.546, 19.383], [-5.859, -10.255, 19.455], [-9.766, -10.014, 22.053], [-6.904, -11.703, 22.053], [-9.766, -13.392, 22.053], [-6.904, -15.081, 22.053], [-9.766, -16.77, 22.053], [-6.904, -18.459, 22.053], [-9.766, -20.148, 22.053], [-6.904, -21.837, 22.053], [-9.766, -23.526, 22.053], [-6.904, -25.214, 22.053], [-4.903, -11.867, 24.753], [-7.765, -13.556, 24.753], [-4.903, -15.245, 24.753], [-7.765, -16.934, 24.753], [-4.903, -18.623, 24.753], [-7.765, -20.312, 24.753], [-4.903, -22.001, 24.753], [-7.765, -23.69, 24.753], [-4.903, -25.379, 24.753], [-7.765, -10.178, 24.753]]}, "structure_relaxed_by_DFT": {"cell_angstrom": [[-5.723, 0.0, 0.0], [0.0, -16.89, 0.0], [0.0, 0.0, 30.253]], "elements": ["N", "N", "N", "N", "N", "N", "Mo", "Mo", "Mo", "Mo", "Mo", "Mo", "Mo", "Mo", "Mo", "Mo", "Mo", "Mo", "N", "N", "N", "N", "N", "N", "N", "N", "N", "N", "N", "N", "Mo", "Mo", "Mo", "Mo", "Mo", "Mo", "Mo", "Mo", "Mo", "Mo", "Mo", "Mo", "N", "N", "N", "N", "N", "N", "N", "N", "N", "N", "N", "N", "Mo", "Mo", "Mo", "Mo", "Mo", "Mo", "Mo", "Mo", "Mo", "Mo", "Mo", "Mo", "N", "N", "N", "N", "N", "N", "N", "N", "N", "N", "N", "N", "Mo", "Mo", "Mo", "Mo", "Mo", "Mo", "Mo", "Mo", "Mo", "Mo", "Mo", "Mo", "N", "N", "N", "N", "N", "N", "In", "In", "In", "In", "In", "In", "In", "In", "In", "In", "In", "In", "In", "In", "In", "In", "In", "In", "In", "In", "In", "In", "In", "In", "In", "In", "In", "In", "In", "In", "In", "In", "In", "In", "In", "In", "In", "In", "In", "In"], "positions_angstrom": [[-4.288, -7.074, 5.59], [-4.288, -1.444, 5.59], [-4.288, -12.704, 5.59], [-1.424, -7.064, 5.5], [-1.424, -1.434, 5.5], [-1.424, -12.694, 5.5], [-2.812, -8.435, 6.243], [-2.812, -2.805, 6.243], [-2.812, -14.065, 6.243], [-0.028, -5.687, 6.238], [-0.028, -0.058, 6.238], [-0.028, -11.317, 6.238], [-0.038, -8.437, 6.262], [-0.038, -2.807, 6.262], [-0.038, -14.067, 6.262], [-2.816, -11.312, 6.24], [-2.816, -5.682, 6.24], [-2.816, -0.052, 6.24], [-1.422, -9.876, 5.604], [-1.422, -4.246, 5.604], [-1.422, -15.506, 5.604], [-4.288, -9.869, 6.772], [-4.288, -4.239, 6.772], [-4.288, -15.499, 6.772], [-0.004, -7.012, 7.83], [-0.004, -1.382, 7.83], [-0.004, -12.642, 7.83], [-2.849, -7.098, 7.829], [-2.849, -1.468, 7.829], [-2.849, -12.728, 7.829], [-4.236, -11.251, 8.526], [-4.236, -5.621, 8.526], [-4.236, -16.881, 8.526], [-1.493, -11.239, 8.553], [-1.493, -5.609, 8.553], [-1.493, -16.869, 8.553], [-4.334, -8.477, 8.55], [-4.334, -2.847, 8.55], [-4.334, -14.107, 8.55], [-1.375, -8.467, 8.59], [-1.375, -2.837, 8.59], [-1.375, -14.097, 8.59], [0.0, -9.984, 9.42], [0.0, -4.354, 9.42], [0.0, -15.614, 9.42], [-2.862, -9.806, 9.421], [-2.862, -4.176, 9.421], [-2.862, -15.436, 9.421], [-1.436, -7.035, 10.268], [-1.435, -1.415, 10.269], [-1.435, -12.673, 10.264], [-4.29, -7.029, 10.229], [-4.291, -1.397, 10.233], [-4.291, -12.652, 10.23], [-5.701, -8.46, 11.063], [-5.695, -2.83, 11.074], [-5.692, -14.092, 11.06], [-2.863, -5.651, 11.158], [-2.85, -0.018, 11.152], [-2.848, -11.279, 11.15], [-2.887, -8.433, 11.137], [-2.89, -2.8, 11.149], [-2.89, -14.065, 11.125], [-0.027, -11.312, 11.123], [-0.01, -5.687, 11.121], [-0.025, -0.056, 11.119], [-4.308, -9.868, 11.864], [-4.31, -4.229, 11.876], [-4.31, -15.495, 11.866], [-1.425, -9.848, 11.864], [-1.424, -4.216, 11.862], [-1.422, -15.472, 11.858], [-2.87, -7.032, 12.82], [-2.869, -1.379, 12.796], [-2.871, -12.661, 12.763], [-0.013, -7.034, 14.089], [-0.013, -1.375, 14.077], [-0.01, -12.67, 14.035], [-1.423, -11.243, 13.454], [-1.412, -5.606, 13.436], [-1.402, -16.861, 13.433], [-4.318, -11.247, 13.451], [-4.325, -5.608, 13.444], [-4.336, -16.866, 13.436], [-1.404, -8.446, 13.407], [-1.428, -2.815, 13.44], [-1.411, -14.064, 13.407], [-4.339, -8.441, 13.415], [-4.313, -2.806, 13.453], [-4.328, -14.058, 13.418], [-2.873, -9.789, 14.14], [-2.87, -4.228, 14.13], [-2.872, -15.46, 14.137], [-0.01, -9.86, 14.254], [-0.009, -4.193, 14.263], [-0.009, -15.442, 14.271], [-5.734, -10.438, 16.443], [-8.577, -12.324, 16.232], [-5.739, -14.363, 16.375], [-8.61, -15.731, 16.395], [-5.74, -17.706, 16.465], [-8.599, -19.022, 16.362], [-5.732, -20.898, 16.506], [-8.616, -22.325, 16.315], [-5.819, -24.083, 16.43], [-8.632, -8.937, 16.351], [-8.697, -11.996, 19.288], [-5.83, -13.586, 19.369], [-8.689, -15.324, 19.435], [-5.833, -16.936, 19.454], [-8.681, -18.725, 19.415], [-5.833, -20.388, 19.466], [-8.68, -22.128, 19.395], [-5.824, -23.788, 19.467], [-8.708, -25.515, 19.416], [-5.854, -10.267, 19.464], [-9.689, -10.172, 22.09], [-6.827, -11.861, 22.09], [-9.689, -13.55, 22.09], [-6.827, -15.239, 22.09], [-9.689, -16.928, 22.09], [-6.827, -18.617, 22.09], [-9.689, -20.306, 22.09], [-6.827, -21.995, 22.09], [-9.689, -23.684, 22.09], [-6.827, -25.373, 22.09], [-4.827, -12.025, 24.79], [-7.688, -13.714, 24.79], [-4.827, -15.403, 24.79], [-7.688, -17.092, 24.79], [-4.827, -18.781, 24.79], [-7.688, -20.47, 24.79], [-4.827, -22.159, 24.79], [-7.688, -23.848, 24.79], [-4.827, -25.537, 24.79], [-7.688, -10.336, 24.79]]}, "work_of_adhesion_is_capped": "The calculated work to part is larger than the metal's own work of cohesion, so the work of adhesion is the latter. The work to part is the interface's, and a margin of under about 0.1 J/m² doesn't settle which would break first.", "run_times": ["search of a film's placings with PET-MAD (136 atoms): 131 s on 16 vCPUs (Intel Xeon).", "r²SCAN+rVV10 relaxation of a slab, 5 runs (40 to 136 atoms): 39 to 1,148 s each on 16 vCPUs (AMD EPYC, Intel Xeon)."]}